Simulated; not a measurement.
{"formula": "Rb3GaS3", "space_group": "C2/m", "property": "effective masses", "method": {"name": "r²SCAN+rVV10 without spin–orbit coupling or phonons, as the bare bands' conductivity masses, averaged over each edge's carriers at 300 K", "program": "The DFT code and BoltzTraP2 26.3.1", "known_error": "We have no test on bands as narrow as its holes', whose masses depend strongly on the functional, and whose real carriers often hop as small polarons, while in our tests the electrons' masses of 12 semiconductors were 8% off HSE06's."}, "notes": ["A carrier's mass is the harmonic mean over directions.", "The distance to the next band is the least at one k-point, among the states within 0.1 eV of the edge.", "A density-of-states mass gives the effective density of states at 300 K, and can lie under the conductivity mass where a band isn't parabolic.", "Coordinates of k are in the reciprocal axes of the conventional cell.", "The remaining notes are on the crystal's structure and ground state.", "The gap in r²SCAN+rVV10 is typically 20 to 30% too narrow, by our tests."], "values": {"electron_mass_mₑ": 0.35, "electron_masses_by_direction_mₑ": {"at 14° from [101]": 0.32, "along b": 0.34, "at 7° from [10−1]": 0.39}, "electron_density_of_states_mass_mₑ": 0.34, "effective_density_of_conduction_states_at_300_K_per_cm3": 5e+18, "conduction_bottom_at": "Γ", "distance_to_the_next_conduction_band_eV": 0.88, "hole_mass_mₑ": 6.7, "hole_masses_by_direction_mₑ": {"at 8° from [101]": 3.8, "along b": 8.7, "at 16° from [10−1]": 15}, "hole_density_of_states_mass_mₑ": 5.9, "effective_density_of_valence_states_at_300_K_per_cm3": 3.6e+20, "valence_top_at": "zone-boundary point k = (0, 1, 0)", "distance_to_the_next_valence_band_eV": 0.01}, "structure": {"cell": {"a": 8.773, "b": 13.055, "c": 7.757, "beta": 103.11}, "sites": [["Rb", "4g", 0, 0.1774, 0], ["Rb", "4h", 0, 0.2527, 0.5], ["Rb", "4i", 0.3879, 0, 0.1501], ["Ga", "4i", 0.1657, 0, 0.6503], ["S", "4i", 0.1008, 0, 0.3386], ["S", "8j", 0.2105, 0.3582, 0.2264]], "relaxed_in": "r²SCAN+rVV10", "starting_structure": "a calculated one, made by putting other elements into a structure from the Materials Project or the Crystallography Open Database and relaxing it with the learned potential PET-OMat"}, "ground_state": {"method": "r²SCAN+rVV10", "program": "dft", "energy_above_hull_meV_per_atom": 0, "magnetic_order": "none"}, "run_times": {"this_property": ["r²SCAN+rVV10 single point with band energies, 6 runs (14 atoms, 3×3×3 k-mesh): from 7 s (bands at 63 k-points) to 17 s (bands at 320 k-points) on 16 vCPUs, summing to 75 s.", "BoltzTraP2, band interpolation and Boltzmann transport (14 atoms, 8 bands, 499 irreducible k-points): 26 s on 4 vCPUs (AMD EPYC).", "Together these used 22 vCPU-minutes."]}}